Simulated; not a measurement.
{"formula": "FeTe", "space_group": "P2_1/m", "property": "relaxed structure and ground state", "method": {"name": "revPBE", "program": "dft", "in_general": "The crystal is relaxed with density functional theory in a plane-wave PAW code, using revPBE, a GGA functional, with spin. DFT starts from a learned potential's guess (PET-MAD or PET-OMat) where that lies near the starting structure, and from the starting structure too where the guess goes far. A few collinear magnetic orders are tried wherever a moment survives, and the relaxation keeps the starting symmetry unless such an order lowers it. All this is at 0 K, for perfectly ordered crystals, without zero-point energy, spin–orbit coupling, a Hubbard U or long-range dispersion forces.", "caveats": ["The ground state's runs didn't search the filling of the open d or f shell, so a state of lower energy, perhaps with a gap, may have been missed.", "Real crystals have extra Fe between the layers, as in Fe₁.₀₅Te. It is left out here."]}, "caution": "Some of these results are doubtful; see the notes after them.", "values": {"volume_Å3_per_atom": 36.06, "density_g_per_cm3": 4.22, "formation_energy_eV_per_atom": -0.1, "band_gap_eV": 0.0, "magnetic_order": "antiferromagnetic", "net_spin_moment_μB_per_formula_unit": 0.0, "largest_atomic_spin_moment_μB": 2.55}, "structure": {"cell": {"a": 3.914, "b": 3.681, "c": 10.011, "beta": 90.58}, "sites": [["Fe", "2e", 0.2294, 0.25, 0.0072], ["Te", "2e", 0.7251, 0.25, 0.1798]], "relaxed_in": "revPBE", "starting_structure": "a calculated one from the Materials Project", "before_relaxation": {"space_group": "P4/nmm", "origin_choice": 2, "cell": {"a": 3.656, "c": 6.515}, "sites": [["Fe", "2a", 0.75, 0.25, 0], ["Te", "2c", 0.25, 0.25, 0.2797]]}}, "notes_on_the_results": {"notes": ["Relaxed FeTe: space group P2_1/m, 4 atoms in the primitive cell, 36.06 Å³ per atom, 4.22 g/cm³", "The crystal began in space group P4/nmm with 4 atoms in the primitive cell, and lost some of that symmetry.", "Neighbours: Fe has 4 Fe (2 at 2.57 and 2 at 2.81 Å) and 4 Te (1 at 2.58, 2 at 2.63 and 1 at 2.64 Å) [FeTe₄ tetrahedron, angles 89 to 121°]. Te has 4 Fe (1 at 2.58, 2 at 2.63 and 1 at 2.64 Å).", "The strongest bonds, judged by their lengths, form layers, and the shortest contact between those is Te–Te at 6.92 Å.", "Formation energy: −0.100 eV per atom, from ferromagnetic bcc Fe (space group Im-3m) and trigonal Te (space group P3_121).", "Magnetism: antiferromagnetic, with no net moment. Spins are parallel out to 2.57 Å, and opposed in all of the Fe–Fe pairs at 2.81 Å and in none at 3.68 Å. The spins form (100) layers 1.8 to 2.1 Å apart, two up and two down. The moments within atomic spheres, whose radii are about 0.4 of each atom's shortest bond and so grow with it, are Fe ±2.55 μB.", "This is the lowest state found from 29 collinear starts. On one structure from earlier in the search, far from the final one, rougher runs with fewer k-points give the states these energies in meV per Fe, by the share of Fe–Fe pairs that are opposed: this order (half at 2.69 Å, half at 3.80 Å and none at 10.01 Å), −71; half at 2.69 Å, half at 3.80 Å and all at 10.01 Å, −71; half at 2.69 Å, all at 3.80 Å and all at 10.01 Å, −45; none at 2.69 Å, none at 3.80 Å and all at 10.01 Å, 0.0; parallel, 0; all at 2.69 Å, none at 3.80 Å and none at 10.01 Å, +18.5. With each relaxed and with the full k-points, this state lies 53 meV per Fe below parallel spins.", "Band gap (revPBE): none, so it is a metal. The density of states at the Fermi level, averaged over about 0.1 eV, is 0.57 per eV per atom."], "on_the_method": {"caveats": ["Its layers, chains or molecules are all but unbound in this functional, so its volume probably depends on where the relaxation stopped."]}}, "run_times": {"this_calculation": ["revPBE single point, 36 runs: from 3 s (4 atoms, 100 k-points, spin-polarised) to 27 s (16 atoms, 64 k-points, spin-polarised, light settings) on 4 vCPUs, summing to 5.0 min.", "revPBE relaxation, 5 runs (4 atoms): from 4 s (294 k-points, 2 steps) to 35 s (432 k-points, spin-polarised, 21 steps) on 4 vCPUs (AMD EPYC), summing to 82 s.", "revPBE relaxation, 14 runs (spin-polarised): from 11 s (4 atoms, 1,568 k-points, 5 steps) to 59 s (8 atoms, 330 k-points, 12 steps) on 16 vCPUs, summing to 6.9 min.", "revPBE single point with band energies (8 atoms, 320 k-points, bands at 226 k-points, spin-polarised): 31 s on 16 vCPUs (Intel Xeon).", "Together these used 2.4 vCPU-hours."]}}